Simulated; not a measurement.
{"formula": "NaHf2(AsO4)3", "space_group": "R-3c", "property": "vacancy", "of": {"defect": "Hf vacancy", "charge": 0}, "method": {"name": "r²SCAN supercell, relaxed in a fixed cell", "program": "dft", "known_error": "In 25 pure metals the vacancy's energy was 0.3 eV from the measured one on average and up to 1.1 eV off, and five vacancies other than O's in compounds with a gap were 0.2 to 1.1 eV too low; no alloy or metallic compound was checked, and of magnetic compounds only two oxides, whose O vacancies were 0.3 and 0.9 eV too high."}, "notes": ["It is in a supercell of 108 atoms that repeats every 9.3 Å.", "In the compound the chemical potential of Hf is at most its element's, and wherever it is lower, the vacancy costs less by as much.", "Only the neutral defect was calculated, though in a crystal with a gap a charged one may cost less.", "The values leave out spin–orbit coupling.", "The remaining notes are on the crystal's structure and ground state.", "The gap in r²SCAN is typically 20 to 30% too narrow, by our tests."], "caution": "Some of these results are doubtful; see the notes after them.", "values": {"formation_energy_with_its_atom_put_in_its_element_eV": 18.36, "element_as": "hcp Hf (space group P6_3/mmc)", "change_of_net_moment_muB": 0.0}, "structure": {"cell": {"a": 9.168, "c": 22.932}, "sites": [["Na", "6b", 0, 0, 0], ["Hf", "12c", 0, 0, 0.1426], ["As", "18e", 0.2909, 0, 0.25], ["O", "36f", 0.0111, 0.1923, 0.1902], ["O", "36f", 0.0227, 0.1838, 0.9166]], "relaxed_in": "r²SCAN", "starting_structure": "a calculated one from the Materials Cloud three-dimensional crystals database, as copied in the data set Massive Atomic Diversity"}, "ground_state": {"method": "r²SCAN", "program": "dft", "energy_above_hull_meV_per_atom": 0, "magnetic_order": "none"}, "notes_on_the_results": {"notes": ["With no atom moved, it would take 21.39 eV in a run without spin, and perhaps far less with spin.", "Relaxing moves the nearest atoms: 6 O by between 0.21 Å inwards and 0.37 Å outwards. That counts only the distance from the site, and the whole move is up to 1.43 Å. The distances that shorten by 0.4 Å or more, to under 3.6 Å, are 2 O–O from 2.94 to 1.46 Å, 1 As–Na from 3.79 to 3.36 Å, 1 Na–O from 3.88 to 3.26 Å, 1 As–O from 4.01 to 2.70 Å, 1 Na–O from 3.88 to 3.46 Å, 1 As–O from 3.68 to 2.82 Å and 27 more, which may include new bonds. Further out, 1 Na and 3 O move by 0.7 to 0.9 Å.", "The crystal's gap in r²SCAN is 4.97 eV, and the vacancy leaves 8.0 electrons in it, about 0.5 eV above the valence band, and 2.0 empty states in it, about 3.7 eV above the valence band, and 2.0 empty states in it, about 4.1 eV above the valence band. Further empty levels lie down to about 0.2 eV under the conduction band.", "A learned potential (PET-OMat) gave DFT its first guess. It also pushed the atoms around this vacancy to look for other minima, and the lowest that it reached in that way led DFT to the same energy as another starting structure. From the undistorted crystal, DFT reached the same energy. Eight further starting structures for DFT had a new bond or two between the vacancy's anions, or one anion moved into the empty site. Those gave no clearly lower form. Also relaxed: the same site from a starting structure with an anion in the empty site, 0.18 eV higher (its largest move is O's 2.89 Å, its shortest new contact is O–O at 1.41 Å and its highest filled level lies about 0.7 eV above the valence band); the same site from a starting structure with an anion in the empty site, 0.24 eV higher (its largest move is O's 1.99 Å, its shortest new contact is O–O at 1.38 Å and its highest filled level lies about 1.0 eV above the valence band); the same site from a starting structure with bonded anions, 0.33 eV higher (its largest move is O's 1.48 Å, its shortest new contact is O–O at 1.45 Å and its highest filled level lies about 0.7 eV above the valence band); the same site from a starting structure with bonded anions, 0.55 eV higher."]}, "run_times": {"this_property": ["The learned potential PET-OMat, relaxations of a supercell with a vacancy (107 atoms, 1 defect position): 9.5 min on 16 vCPUs (AMD EPYC).", "r²SCAN relaxation in a fixed cell, 12 runs (6 k-points): from 1.8 min (108 atoms, 9 steps) to 7.5 min (107 atoms, 23 steps) on 16 vCPUs (AMD EPYC), summing to 49 min.", "r²SCAN single point, 24 runs (107 atoms): from 34 s (6 k-points) to 89 s (6 k-points, spin-polarised) on 16 vCPUs, summing to 26 min.", "r²SCAN single point, 2 runs (36 atoms): 14 s (3×3×3 k-mesh) and 16 s (18 k-points) on 4 vCPUs (AMD EPYC).", "Together these used 22 vCPU-hours.", "Its runs, timed or not, include those on the perfect crystal, but not any shared ones behind its element's energy."]}}